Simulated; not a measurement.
{"formula": "Y2O3", "space_group": "Pnma", "property": "orbital make-up of the electronic states", "method": {"name": "r²SCAN, with Löwdin's projections of the states", "program": "our DFT code", "known_error": "In our tests on 61 crystals, our DFT code and VASP agreed within 0.05 eV on a centre and 1 point on a share nine times in ten, but another choice of orbitals often changes a share by 10 to 60% of itself, and typically moves a centre by 0.1 eV, or by 0.3 for an early metal's d and 0.7 for a metal's p."}, "notes": ["Our DFT code projects the states on free atoms' orbitals, made orthogonal by Löwdin's method, and our own script averages over energy, so counts and shares are approximate.", "A shell's centre is the mean energy of the middle 80% of its filled states, over all its element's atoms, and its marks are the means around their 10% and 90% points. Its count includes its share of the bonds, so a formally empty shell has one too.", "What a shell has below the lowest energy that is counted, as in the 2s bands of N, O and F, is left out, so its count can be short.", "Energies are from the valence-band top, and states are counted down to −12 eV. A shell may have gaps between its marks, so its centre is a mean and needn't be a level. Weight in a distant band can pull a mark far out, and the centre too.", "The shares of the highest filled and the lowest empty state are means over any states that are degenerate with them. Those within 0.3 eV can differ, since a flatter band nearby can outweigh that state.", "The rest of the states lies in shells that aren't named, such as most elements' outer s, or in no orbital, as between the atoms. Most metals' empty p shells aren't projected on, so their neighbours' counts and shares take in part of that weight.", "The d shell of Y is wide enough to take in part of the neighbours' states, so its weight in the filled states can be too high.", "The remaining notes are on the crystal's structure and ground state.", "The gap in r²SCAN is typically 20 to 30% too narrow, by our tests."], "caution": "The crystal's structure or ground state is in some doubt; see the notes after the results.", "structure": {"cell": {"a": 5.975, "b": 3.315, "c": 12.926}, "sites": [["Y", "4c", 0.1822, 0.25, 0.198], ["Y", "4c", 0.2594, 0.25, 0.9492], ["O", "4c", 0.0255, 0.25, 0.3916], ["O", "4c", 0.1287, 0.25, 0.7806], ["O", "4c", 0.3614, 0.25, 0.5631]], "relaxed_in": "r²SCAN", "starting_structure": "a calculated one from the Materials Cloud three-dimensional crystals database, as copied in the data set Massive Atomic Diversity"}, "values": {"filled_shells": {"Y 4d": {"electrons_per_atom": 1.2, "centre_eV": -2.32, "lower_mark_eV": -3.4, "upper_mark_eV": -0.9}, "O 2p": {"electrons_per_atom": 4.9, "centre_eV": -1.73, "lower_mark_eV": -3.2, "upper_mark_eV": -0.5}}, "shares_within_0.3_eV_of_the_valence_band_top_percent": {"O 2p": 95, "Y 4d": 3, "the rest": 3}, "shares_within_0.3_eV_of_the_conduction_band_bottom_percent": {"Y 4d": 82, "O 2p": 11, "the rest": 7}, "shares_of_the_highest_filled_state_percent": {"O 2p": 96, "Y 4d": 2, "the rest": 2}, "shares_of_the_lowest_empty_state_percent": {"Y 4d": 83, "O 2p": 9, "the rest": 8}}, "ground_state": {"method": "r²SCAN", "program": "our DFT code", "energy_above_hull_meV_per_atom": 101, "magnetic_order": "none"}, "notes_on_the_results": {"notes": ["The remaining notes are on the crystal's structure and ground state.", "The crystal lies 101 meV per atom above another structure of this formula, a measured one (COD 1513300) in space group Ia-3."]}, "run_times": {"this_property": ["Our DFT code, r²SCAN single point with density of states (20 atoms, 120 k-points, 850-point k-mesh for the density of states): 23 s on 16 vCPUs (AMD EPYC)."]}}